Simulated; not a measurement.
{"material": "amorphous SiO₂/largely crystalline HfO₂ with an oxide layer of 50% Nb and 50% Zr, at 10.9×10¹⁴ cations/cm²", "family": "thinner and thicker dipole layers between amorphous silica and largely crystalline hafnia", "design": {"dopant": "Zr", "codopant": "Nb", "share": 50, "cations": 12}, "added_cations_1e14_per_cm2": {"Nb": 5.44, "Zr": 5.44}, "method": "Learned potentials made this structure. NEP89 quenched the two films, and PET-MAD relaxed them, and then, with every mass set to 25 u, melted the middle of the stack at 5000 K, held it at 3200 K for 4.5 ps, cooled it to 1400 K in 9 ps and then to 100 K, and relaxed it. r²SCAN at 500 eV (PAW, Γ point, dipole correction) then relaxed it for up to 12 steps, towards 0.12 eV/Å. Atoms tagged 0 stayed where the potentials put them, and those tagged 2 moved as one body. The undoped stacks' and crystalline oxides' values were calculated beforehand in the DFT code, with the same PAW files. A threshold shift is the vacuum step of a blank, which is the same stack with a layer of HfO₂, less this stack's. The blank's layer has as many cations as this one. What HSE06 adds to the blank is taken from a blank with eight. No cell was tested for whether bonds still join the silica to the hafnia.", "check_against_measurements": "At this dose the method failed its check. With La, Al and Y, mean shifts from the blank were 0.37 V off, where predicting no shift gives 0.29, though the three came out in the measured order. From the stack with no layer, which wasn't the check's zero, they were 0.20 V off. The measured values were interpolated or scaled from other doses, and the other elements and quantities are unchecked at this one. No measured shift was compared for Nb. No measured shift was compared for Zr.", "limits": "There is no silicon channel, gate metal or fixed charge, and the layer was put at the interface by hand. The potentials have no explicit long-range electrostatics. PET-MAD's energies favour large dipoles more than r²SCAN's do, so it probably exaggerates differences between layers. The slab's free faces can set its gap. The melt's height is fixed by an assumed volume for each oxide, which the added thickness mostly repeats.", "note": "This is one small glass. Its step scatters from glass to glass by 0.6 to 1.2 V, depending on the layer, so only the mean of many is a prediction. A state's shares are as the DFT code divides it among the atoms, and another division would give other shares.", "zero_of_the_shifts": "The blank only adds HfO₂ to HfO₂, which should shift nothing, yet its vacuum step lies 0.41 ± 0.05 V from that of the stack with no layer, for an unknown cause. So the zero of these shifts is unsure by about that much, and those from the blank were mostly more negative than the measured ones. This layer's mean shift is negative from the blank and positive from the stack with no layer, so the calculation doesn't show which way it moves a threshold.", "threshold_shift_of_all_cells_V": {"mean": -0.252, "standard_error": 0.07, "cells": 127, "mean_from_the_stack_with_no_layer": 0.148}, "r2SCAN": {"vacuum_step_hafnia_less_silica_eV": -0.976, "slab_gap_eV": 2.878, "highest_filled_state_shares": {"O": 0.95, "Si": 0.0, "Hf": 0.05, "Zr": 0.0, "Nb": 0.0}, "lowest_empty_state_shares": {"O": 0.34, "Si": 0.0, "Hf": 0.06, "Zr": 0.05, "Nb": 0.55}, "threshold_shift_V": -0.68, "largest_force_left_eV_per_angstrom": 0.091, "dopants": {"Nb": {"effective_coordination_number": 4.61, "oxygen_bond_angstrom": 1.928, "share_of_its_oxygens_on_Si": 0.18, "share_of_its_oxygens_on_Hf": 0.54}, "Zr": {"effective_coordination_number": 5.36, "oxygen_bond_angstrom": 2.084, "share_of_its_oxygens_on_Si": 0.26, "share_of_its_oxygens_on_Hf": 0.48}}, "Si_O_Si_bridges": 41, "oxygens_on_one_Si": 14, "O_O_bonds": 0}, "structure_from_the_learned_potentials": {"cell_angstrom": [10.5, 10.5, 31.0], "elements": "O Si O O Si O O O O O O O Si Si O O Si Si O O Si O O O O O O Si Si O Si Si O Si Si Si O Si O O O Si Si O O O O O Si Si O O Si Si O O O O O O Si O O O O Si O O O O Si O O O O Hf O O Hf O O O O O O O Hf O O O O O O Hf O O O O Hf O O O Hf Hf O O Hf Hf O O O O O O O O Hf O Hf O Hf Hf O Hf O Hf O Hf O Hf Hf O Hf O O Hf O Hf Hf O O Hf O Hf O O O O O Zr O O O O Nb O O O Nb O O Zr O O Nb Zr O O Zr O Nb O Nb O Nb O O O O Zr O O Zr", "tags": "111010100010011100000100100111111011000101011111000100100001010010110010122222112211112221212122112212111122211111121222122221212111212122211211111111111111111111111111111111111111111", "positions_angstrom": [[2.238, 5.37, 10.35], [2.215, 6.581, 11.42], [10.359, 1.525, 10.076], [10.174, 3.996, 5.394], [4.898, 2.607, 11.354], [6.128, 1.006, 5.872], [5.712, 1.683, 10.334], [4.032, 7.667, 8.495], [0.287, 7.834, 7.71], [8.171, 8.088, 8.059], [1.739, 10.426, 12.247], [9.475, 1.37, 5.785], [5.433, 10.312, 6.766], [3.027, 4.142, 9.658], [9.877, 8.605, 10.058], [1.16, 1.61, 15.125], [9.619, 8.668, 8.46], [2.504, 10.096, 7.028], [2.319, 4.42, 5.772], [2.261, 8.677, 6.226], [0.765, 8.012, 6.165], [6.939, 7.087, 10.168], [1.303, 0.606, 6.655], [10.314, 9.224, 5.555], [8.466, 7.491, 12.314], [5.412, 8.695, 6.448], [7.575, 3.194, 5.696], [8.44, 5.712, 15.093], [3.329, 0.074, 11.942], [3.422, 6.34, 12.486], [6.943, 7.364, 11.779], [5.332, 9.115, 13.638], [10.229, 4.122, 9.993], [4.936, 7.294, 7.191], [4.725, 6.253, 13.424], [0.614, 2.867, 10.576], [6.409, 2.52, 7.998], [6.594, 1.3, 9.059], [6.242, 6.45, 7.638], [2.038, 2.872, 9.805], [8.523, 5.543, 8.618], [9.019, 1.128, 10.871], [10.264, 0.127, 6.439], [7.961, 0.783, 9.728], [0.563, 4.363, 15.466], [2.369, 7.881, 10.474], [6.939, 5.879, 19.482], [6.242, 8.762, 12.335], [9.132, 2.937, 6.102], [0.816, 5.0, 6.026], [6.099, 10.469, 8.249], [0.859, 6.936, 12.211], [6.217, 2.586, 6.373], [9.75, 4.507, 8.492], [9.907, 6.895, 17.852], [9.269, 3.171, 7.706], [0.504, 5.069, 7.624], [4.152, 6.164, 6.314], [0.719, 6.55, 5.462], [3.98, 9.761, 10.664], [3.755, 4.588, 6.545], [6.057, 6.187, 12.49], [2.544, 9.824, 8.62], [3.454, 4.271, 8.109], [9.431, 0.062, 12.036], [7.463, 6.754, 8.631], [4.341, 3.895, 10.565], [0.71, 2.715, 12.195], [3.888, 0.28, 6.625], [4.923, 3.544, 6.046], [3.318, 8.758, 9.538], [9.679, 10.195, 7.902], [1.621, 7.804, 21.558], [2.766, 2.406, 23.586], [0.04, 2.398, 23.781], [4.17, 7.647, 24.076], [2.798, 0.649, 25.537], [8.049, 0.65, 25.538], [8.544, 5.233, 18.388], [6.932, 7.81, 21.272], [0.034, 5.894, 23.785], [8.044, 4.148, 25.552], [9.125, 0.635, 22.049], [9.536, 1.607, 19.635], [7.349, 0.049, 19.965], [6.688, 8.197, 18.208], [9.416, 4.145, 24.076], [2.794, 4.146, 25.547], [0.359, 0.643, 25.596], [1.61, 5.816, 20.009], [2.757, 5.892, 23.589], [8.592, 4.783, 16.419], [8.007, 5.892, 23.591], [7.951, 5.786, 21.515], [8.016, 2.408, 23.591], [0.04, 9.392, 23.777], [9.372, 7.619, 21.909], [4.115, 7.768, 21.858], [1.507, 2.397, 25.169], [8.046, 7.645, 25.542], [3.576, 3.175, 19.366], [5.605, 7.652, 25.606], [6.253, 8.096, 16.332], [0.709, 0.386, 19.138], [2.886, 0.719, 19.59], [9.254, 4.101, 21.977], [4.17, 4.149, 24.076], [6.758, 2.4, 25.173], [5.286, 9.397, 23.784], [7.712, 3.471, 19.106], [5.649, 4.614, 17.578], [4.616, 5.086, 14.553], [9.415, 5.842, 20.106], [3.692, 4.104, 21.864], [10.445, 4.331, 17.976], [0.355, 7.646, 25.601], [5.632, 4.204, 19.811], [5.61, 0.649, 25.599], [9.422, 7.643, 24.073], [5.602, 4.148, 25.605], [8.322, 9.402, 21.383], [4.175, 0.65, 24.072], [2.794, 7.645, 25.544], [6.754, 5.898, 25.176], [5.291, 2.401, 23.783], [10.03, 2.326, 21.445], [5.283, 5.9, 23.79], [2.873, 9.421, 21.196], [2.764, 9.396, 23.588], [2.994, 6.07, 21.458], [0.173, 7.474, 20.192], [4.372, 7.61, 17.059], [1.506, 9.393, 25.168], [3.954, 2.646, 16.596], [8.016, 9.396, 23.589], [2.919, 2.185, 21.304], [0.352, 4.144, 25.602], [9.426, 0.645, 24.071], [6.756, 9.397, 25.17], [3.943, 0.55, 21.946], [8.631, 1.6, 17.156], [1.502, 5.892, 25.173], [4.407, 5.903, 19.956], [4.22, 1.422, 18.191], [1.178, 2.09, 17.983], [5.877, 3.218, 12.51], [6.573, 2.899, 15.377], [8.241, 9.281, 16.076], [1.59, 8.889, 19.182], [0.442, 1.117, 13.398], [5.707, 2.088, 19.485], [3.711, 1.66, 11.911], [6.195, 0.86, 17.389], [9.747, 6.771, 15.178], [5.155, 3.918, 15.994], [6.475, 4.466, 21.536], [1.456, 7.802, 16.483], [10.455, 9.461, 14.282], [10.11, 8.816, 15.983], [4.016, 8.811, 19.472], [2.247, 5.395, 17.391], [1.764, 4.057, 18.913], [3.361, 10.252, 17.138], [9.143, 1.929, 14.61], [2.926, 8.594, 17.669], [10.425, 2.601, 16.301], [8.464, 2.431, 11.739], [8.212, 4.657, 13.868], [10.12, 8.492, 12.012], [4.086, 10.015, 13.265], [0.607, 5.824, 16.629], [1.209, 0.745, 21.273], [7.537, 1.513, 18.835], [4.841, 7.666, 14.27], [7.563, 2.854, 13.328], [7.118, 6.606, 15.416], [6.994, 1.093, 13.68], [5.97, 9.691, 15.045], [0.146, 10.078, 17.205], [5.629, 7.577, 19.789], [9.796, 9.325, 19.99], [1.221, 3.234, 20.754], [7.416, 0.784, 15.624]]}, "structure_after_r2SCAN": {"cell_angstrom": [10.5, 10.5, 31.0], "elements": "O Si O O Si O O O O O O O Si Si O O Si Si O O Si O O O O O O Si Si O Si Si O Si Si Si O Si O O O Si Si O O O O O Si Si O O Si Si O O O O O O Si O O O O Si O O O O Si O O O O Hf O O Hf O O O O O O O Hf O O O O O O Hf O O O O Hf O O O Hf Hf O O Hf Hf O O O O O O O O Hf O Hf O Hf Hf O Hf O Hf O Hf O Hf Hf O Hf O O Hf O Hf Hf O O Hf O Hf O O O O O Zr O O O O Nb O O O Nb O O Zr O O Nb Zr O O Zr O Nb O Nb O Nb O O O O Zr O O Zr", "tags": "111010100010011100000100100111111011000101011111000100100001010010110010122222112211112221212122112212111122211111121222122221212111212122211211111111111111111111111111111111111111111", "positions_angstrom": [[2.245, 5.357, 10.269], [2.233, 6.532, 11.364], [10.429, 1.457, 9.963], [10.174, 3.996, 5.394], [4.92, 2.584, 11.354], [6.128, 1.006, 5.872], [5.753, 1.668, 10.349], [4.032, 7.667, 8.495], [0.287, 7.834, 7.71], [8.171, 8.088, 8.059], [1.822, 10.35, 12.066], [9.475, 1.37, 5.785], [5.433, 10.312, 6.766], [3.045, 4.111, 9.642], [9.87, 8.548, 10.042], [1.288, 1.374, 14.926], [9.619, 8.668, 8.46], [2.504, 10.096, 7.028], [2.319, 4.42, 5.772], [2.261, 8.677, 6.226], [0.765, 8.012, 6.165], [6.922, 7.046, 10.135], [1.303, 0.606, 6.655], [10.314, 9.224, 5.555], [8.452, 7.361, 12.305], [5.412, 8.695, 6.448], [7.575, 3.194, 5.696], [8.612, 5.51, 14.796], [3.413, 0.022, 11.872], [3.406, 6.237, 12.446], [6.945, 7.256, 11.733], [5.35, 8.987, 13.531], [10.251, 4.081, 9.969], [4.936, 7.294, 7.191], [4.738, 6.116, 13.332], [0.643, 2.812, 10.491], [6.409, 2.52, 7.998], [6.594, 1.3, 9.059], [6.242, 6.45, 7.638], [2.076, 2.83, 9.746], [8.523, 5.543, 8.618], [9.083, 1.032, 10.73], [10.264, 0.127, 6.439], [7.985, 0.729, 9.625], [0.734, 4.121, 15.126], [2.438, 7.883, 10.508], [7.133, 5.538, 19.168], [6.231, 8.652, 12.219], [9.132, 2.937, 6.102], [0.816, 5.0, 6.026], [6.099, 10.469, 8.249], [0.849, 6.822, 12.119], [6.217, 2.586, 6.373], [9.75, 4.507, 8.492], [10.124, 6.621, 17.475], [9.269, 3.171, 7.706], [0.504, 5.069, 7.624], [4.152, 6.164, 6.314], [0.719, 6.55, 5.462], [4.088, 9.757, 10.588], [3.755, 4.588, 6.545], [6.056, 6.057, 12.386], [2.544, 9.824, 8.62], [3.454, 4.271, 8.109], [9.491, -0.019, 11.908], [7.463, 6.754, 8.631], [4.339, 3.866, 10.577], [0.761, 2.657, 12.099], [3.888, 0.28, 6.625], [4.923, 3.544, 6.046], [3.34, 8.759, 9.523], [9.679, 10.195, 7.902], [1.894, 7.463, 21.193], [3.056, 2.052, 23.201], [0.331, 2.044, 23.396], [4.461, 7.293, 23.691], [3.089, 0.295, 25.152], [8.34, 0.296, 25.152], [8.722, 4.932, 18.053], [7.196, 7.463, 20.937], [0.324, 5.54, 23.4], [8.334, 3.794, 25.167], [9.412, 0.272, 21.674], [9.745, 1.292, 19.297], [7.567, -0.274, 19.663], [6.978, 7.879, 17.94], [9.708, 3.791, 23.691], [3.085, 3.792, 25.162], [0.65, 0.289, 25.211], [1.828, 5.47, 19.662], [3.048, 5.538, 23.204], [8.782, 4.526, 16.081], [8.298, 5.538, 23.206], [8.199, 5.446, 21.152], [8.307, 2.054, 23.206], [0.331, 9.038, 23.392], [9.656, 7.278, 21.532], [4.39, 7.418, 21.473], [1.798, 2.043, 24.784], [8.337, 7.291, 25.157], [3.773, 2.822, 18.995], [5.896, 7.298, 25.221], [6.474, 7.873, 16.093], [0.933, 0.058, 18.815], [3.106, 0.372, 19.236], [9.53, 3.783, 21.592], [4.461, 3.795, 23.691], [7.049, 2.046, 24.788], [5.577, 9.043, 23.399], [7.924, 3.162, 18.775], [5.781, 4.286, 17.323], [4.65, 4.927, 14.424], [9.64, 5.538, 19.711], [4.003, 3.75, 21.447], [10.636, 4.039, 17.631], [0.646, 7.292, 25.216], [5.815, 3.862, 19.541], [5.9, 0.295, 25.214], [9.712, 7.289, 23.688], [5.894, 3.794, 25.22], [8.578, 9.066, 21.022], [4.466, 0.296, 23.687], [3.085, 7.291, 25.158], [7.044, 5.544, 24.791], [5.582, 2.047, 23.398], [10.277, 1.994, 21.096], [5.574, 5.546, 23.405], [3.148, 9.083, 20.836], [3.055, 9.042, 23.203], [3.23, 5.733, 21.087], [0.43, 7.144, 19.843], [4.632, 7.267, 16.839], [1.797, 9.039, 24.783], [4.121, 2.309, 16.277], [8.307, 9.042, 23.204], [3.166, 1.843, 20.938], [0.643, 3.79, 25.217], [9.718, 0.291, 23.686], [7.047, 9.043, 24.785], [4.206, 0.205, 21.563], [8.823, 1.296, 16.865], [1.793, 5.538, 24.788], [4.618, 5.579, 19.602], [4.442, 1.086, 17.859], [1.345, 1.79, 17.688], [5.918, 3.159, 12.498], [6.756, 2.692, 15.165], [8.423, 9.02, 15.794], [1.851, 8.557, 18.835], [0.536, 0.995, 13.192], [5.914, 1.753, 19.197], [3.766, 1.614, 11.928], [6.404, 0.542, 17.11], [9.916, 6.543, 14.857], [5.267, 3.648, 15.733], [6.743, 4.114, 21.22], [1.679, 7.508, 16.112], [10.582, 9.244, 14.03], [10.281, 8.515, 15.717], [4.28, 8.52, 19.129], [2.464, 5.082, 17.059], [1.961, 3.712, 18.56], [3.596, 9.911, 16.784], [9.267, 1.774, 14.364], [3.156, 8.262, 17.329], [10.546, 2.383, 16.055], [8.513, 2.357, 11.538], [8.363, 4.493, 13.56], [10.108, 8.364, 11.985], [4.105, 9.904, 13.206], [0.839, 5.555, 16.285], [1.442, 0.441, 20.924], [7.748, 1.205, 18.553], [4.885, 7.533, 14.166], [7.655, 2.707, 13.149], [7.284, 6.38, 15.146], [7.118, 0.908, 13.426], [6.104, 9.521, 14.875], [0.36, 9.758, 16.915], [5.854, 7.244, 19.484], [10.048, 8.994, 19.622], [1.475, 2.914, 20.418], [7.585, 0.545, 15.342]]}, "run_times": ["melt and quench of 2 cells with the learned potential PET-MAD, 64 runs (183 atoms): 2,606 to 5,944 s each on 4 vCPUs (AMD EPYC, Intel Xeon).", "r²SCAN relaxation, 127 runs (183 atoms): 111 to 763 s each on 16 vCPUs (AMD EPYC, Intel Xeon).", "HSE06 single point, 4 runs (183 atoms): 611 to 882 s each on 16 vCPUs (AMD EPYC, Intel Xeon)."]}